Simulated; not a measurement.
{"formula": "Na4AgTeO6", "space_group": "C2/c", "property": "electric field gradients and quadrupole couplings", "method": {"name": "r²SCAN", "program": "dft", "known_error": "In our tests on 74 crystals, none a known magnet or with a U, 83 quadrupole couplings lay typically 10% from the measured ones, but small ones can be far off, and in four salts with nearly degenerate d orbitals Fe's Mössbauer splittings were mostly 1.6 to 3 times too large."}, "notes": ["The gradients are for atoms at rest. Vzz is the tensor's principal value of largest size. A coupling is the size of eQVzz/h, for the isotope's tabulated quadrupole moment Q (Stone, IAEA, INDC(NDS)-0833, 2021). A site's number counts its element's sites in the structure's order.", "Spin–orbit coupling is left out, which can move the gradients at and beside Te. In our tests it moved some heavy elements' by next to nothing, and Bi's in Bi₂Se₃ by over half.", "The gradients are those of the magnetic state, whose order, uneven filling of the orbitals or slight distortion can give a site a gradient or an asymmetry that the structure's symmetry forbids. Where it makes a site's atoms differ, the largest is given. An NQR line leaves out the hyperfine field of that order, which would split it.", "The remaining notes are on the crystal's structure and ground state.", "r²SCAN can choose the wrong magnetic order, or give one to a crystal that really has none."], "caution": "Some of these results are doubtful; see the notes after them.", "structure": {"cell": {"a": 5.664, "b": 10.002, "c": 10.751, "beta": 102.92}, "sites": [["Na", "4e", 0, 0.2331, 0.25], ["Na", "4e", 0, 0.5731, 0.25], ["Na", "8f", 0.2458, 0.4157, 0.4987], ["Ag", "4c", 0.25, 0.25, 0], ["Te", "4e", 0, 0.9075, 0.25], ["O", "8f", 0.0912, 0.2344, 0.6392], ["O", "8f", 0.1062, 0.0398, 0.1489], ["O", "8f", 0.1744, 0.3975, 0.1351]], "relaxed_in": "r²SCAN", "starting_structure": "a guess, made by putting other elements into another crystal's structure, and relaxing or resizing it with learned potentials"}, "values": {"sites": {"Na1": {"Vzz_1e21_V_per_m2": 1.11, "asymmetry": 0.39, "Vzz_axis": "at 68° to its shortest bond (to O)", "isotope": "23Na", "quadrupole_coupling_size_MHz": 2.79, "highest_NQR_line_MHz": 1.43}, "Na2": {"Vzz_1e21_V_per_m2": -1.54, "asymmetry": 0.91, "Vzz_axis": "at 12° to its shortest bond (to O)", "isotope": "23Na", "quadrupole_coupling_size_MHz": 3.87, "highest_NQR_line_MHz": 2.19}, "Na3": {"Vzz_1e21_V_per_m2": 0.85, "asymmetry": 0.52, "Vzz_axis": "at 63° to its shortest bond (to O)", "isotope": "23Na", "quadrupole_coupling_size_MHz": 2.13, "highest_NQR_line_MHz": 1.11}, "Ag": {"Vzz_1e21_V_per_m2": -5.41, "asymmetry": 0.54}, "Te": {"Vzz_1e21_V_per_m2": 8.09, "asymmetry": 0.24}, "O1": {"Vzz_1e21_V_per_m2": -9.99, "asymmetry": 0.88, "isotope": "17O", "quadrupole_coupling_size_MHz": 6.19, "highest_NQR_line_MHz": 1.67}, "O2": {"Vzz_1e21_V_per_m2": 12.8, "asymmetry": 0.15, "isotope": "17O", "quadrupole_coupling_size_MHz": 7.9, "highest_NQR_line_MHz": 2.36}, "O3": {"Vzz_1e21_V_per_m2": -9.0, "asymmetry": 0.9, "isotope": "17O", "quadrupole_coupling_size_MHz": 5.57, "highest_NQR_line_MHz": 1.5}}}, "ground_state": {"method": "r²SCAN", "program": "dft", "energy_above_hull_meV_per_atom": 0, "magnetic_order": "ferromagnetic", "kind_of_order_is_decided_in_this_method": false}, "notes_on_the_results": {"notes": ["Where the asymmetry is near 1, Vzz's sign and axis say little.", "The remaining notes are on the crystal's structure and ground state.", "The magnetic order is undecided, since the lowest states are too close to rank with confidence.", "The gap depends on the order: in r²SCAN and on the same k-points, another state, with opposed spins and no net moment, has a gap that is 0.05 eV wider.", "Without a U, the gap in r²SCAN of a compound with moments on an open d shell can be several times too narrow."]}, "run_times": {"this_property": ["r²SCAN single point with electric field gradients (24 atoms, 144 k-points, spin-polarised): 17 s on 16 vCPUs (AMD EPYC)."]}}